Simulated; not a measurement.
{"formula": "Mg2ZrPd3", "space_group": "P4/mmm", "property": "electric field gradients and quadrupole couplings", "method": {"name": "r²SCAN", "program": "our DFT code", "known_error": "In our tests on 74 crystals, none a known magnet or with a U, 83 quadrupole couplings lay typically 10% from the measured ones, but small ones can be far off, and in four salts with nearly degenerate d orbitals Fe's Mössbauer splittings were mostly 1.6 to 3 times too large."}, "notes": ["The gradients are for atoms at rest. Vzz is the tensor's principal value of largest size. A coupling is the size of eQVzz/h, for the isotope's tabulated quadrupole moment Q (Stone, IAEA, INDC(NDS)-0833, 2021). A site's number counts its element's sites in the structure's order.", "The gradients are those of the magnetic state, whose order, uneven filling of the orbitals or slight distortion can give a site a gradient or an asymmetry that the structure's symmetry forbids. Where it makes a site's atoms differ, the largest is given. An NQR line leaves out the hyperfine field of that order, which would split it."], "caution": "Some of these results are doubtful; see the notes after them.", "structure": {"cell": {"a": 3.077, "c": 10.496}, "sites": [["Mg", "2g", 0, 0, 0.3422], ["Zr", "1a", 0, 0, 0], ["Pd", "1d", 0.5, 0.5, 0.5], ["Pd", "2h", 0.5, 0.5, 0.1823]], "relaxed_in": "r²SCAN", "starting_structure": "a calculated one from the Alexandria database"}, "values": {"sites": {"Mg": {"Vzz_1e21_V_per_m2": 0.05, "asymmetry": 0.0, "Vzz_axis": "along c", "isotope": "25Mg", "quadrupole_coupling_size_MHz": 0.219, "highest_NQR_line_MHz": 0.066}, "Zr": {"Vzz_1e21_V_per_m2": -4.69, "asymmetry": 0.0, "isotope": "91Zr", "quadrupole_coupling_size_MHz": 19.9, "highest_NQR_line_MHz": 5.98}, "Pd1": {"Vzz_1e21_V_per_m2": -0.65, "asymmetry": 0.0, "isotope": "105Pd", "quadrupole_coupling_size_MHz": 10.4, "highest_NQR_line_MHz": 3.13}, "Pd2": {"Vzz_1e21_V_per_m2": null}}}, "ground_state": {"method": "r²SCAN", "program": "our DFT code", "energy_above_hull_meV_per_atom": 21, "magnetic_order": "antiferromagnetic", "kind_of_order_is_decided_in_this_method": false}, "notes_on_the_results": {"notes": ["In 10²¹ V/m², Vzz comes out as −0.65 (asymmetry 0.00) at Pd2. That isn't given as a value, since it changes much with the k-points.", "At Mg, a coarser mesh of k-points changes the gradient by 22%.", "The gradient at Pd1 is what is left of large parts that cancel. In our repeats of gradients over 0.3 × 10²¹ V/m² that passed our other checks, our DFT code's and VASP's sizes differed by over a quarter at 3 of 36 sites of Pd and 12 of 55 of Pt.", "At Zr and Pd1, a coarser mesh of k-points may change the gradient by up to a quarter, or by 0.04 × 10²¹ V/m² where it is small.", "The remaining notes are on the crystal's structure and ground state.", "The magnetic order is undecided, since the lowest states are too close to rank with confidence. DFT often gives a metal weak moments that the real one lacks, so this one's may not be real."]}, "run_times": {"this_property": ["Our DFT code, r²SCAN single point with electric field gradients, 2 runs (12 atoms, spin-polarised): 25 s (512 k-points) and 31 s (900 k-points) on 16 vCPUs (AMD EPYC)."]}}